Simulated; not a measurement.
{"formula": "CaSc2TiO6", "space_group": "R3", "property": "point defect", "of": {"defect": "Li on Ca's site"}, "method": {"name": "r²SCAN supercell at one k-point, searched from several starting structures in PBEsol, corrected for its size, and set against HSE06's band edges", "program": "VASP 6.6.1, with our DFT code for the band edges and the permittivity, and pydefect 0.10.1 for the correction", "known_error": "Twenty-four acceptors' levels were 0.26 eV from measured ones on average, and mostly too deep, and localised holes were up to 0.8 eV too deep; formation energies were 0.5 eV off for Schottky and Frenkel pairs, nearly all in halides, and a like calculation of neutral oxygen vacancies was 0.8 eV off."}, "notes": ["Charges from +1 to −1 were calculated, in a supercell of 60 atoms whose images lie 9.5 Å apart. There, at one mean-value k-point, away from Γ, VASP relaxed nine defect structures with PBEsol, and then, with r²SCAN, the best at each charge that the defect held. A relaxation stops, often at its first step in the second functional, once it is predicted to gain under 4 meV more in the first or 8 meV in the second, and that gain is counted. One that runs out of steps may have up to 50 meV left. The size correction (after Kumagai and Oba) uses a static permittivity of 21 to 22 by axis.", "The remaining notes are on the crystal's structure and ground state.", "In a wide-gap oxide of Ti, V, Nb, Ta, Mo or W, the gap in r²SCAN is typically 0 to 15% below the measured edge of absorption, by our tests."], "caution": "Some of these results are doubtful; see the notes after them.", "values": {"host_band_gap_eV": 5.21, "stable_charges": [1, 0, -1], "transition_levels": [{"charges": "+1/0", "above_valence_band_eV": null, "below_conduction_band_eV": null}, {"charges": "0/-1", "above_valence_band_eV": 1.02, "below_conduction_band_eV": 4.19, "kind": "hole localised at the defect"}], "formation_energy_with_fermi_level_at_valence_band_top_eV": {"+1": 0.42, "0": 1.22, "-1": 2.24}, "formation_energy_with_fermi_level_in_mid_gap_eV": -0.37, "growth_for_these_energies": {"favours_the_defect": "most", "chemical_potentials_from_elements_at_0_K_eV": {"Li": -3.04, "Ca": -6.1}, "in_equilibrium_with": ["the phases into which the crystal would decompose, in its place", "O₂ gas at 1000 K and 1 bar", "solid Sc₂O₃ from the Materials Project", "solid CaTiO₃ from the Materials Project", "solid Li₂TiO₃ from the Materials Project", "solid LiScTi₂O₆ (structure by analogy)"]}, "unpaired_electrons": {"+1": 0, "0": 1, "-1": 0}, "capture_of_a_carrier": {"charge_before": 0, "captures": "electron", "zero_phonon_line_eV": 4.19, "relaxation_energy_eV": 1.3, "mean_phonon_energy_meV": 57, "huang_rhys_factor": 22.7, "classical_barrier_to_nonradiative_capture_eV": 1.61, "emission_peak_if_radiative_eV": 2.89, "emission_width_at_300_K_eV": 0.72}}, "structure": {"cell": {"a": 5.356, "c": 14.302}, "sites": [["Ca", "3a", 0, 0, 0], ["Sc", "3a", 0, 0, 0.2195], ["Sc", "3a", 0, 0, 0.7236], ["Ti", "3a", 0, 0, 0.5177], ["O", "9b", 0.0182, 0.3345, 0.1246], ["O", "9b", 0.0786, 0.7088, 0.2828]], "relaxed_in": "r²SCAN", "starting_structure": "a calculated one from the Alexandria database"}, "ground_state": {"method": "r²SCAN", "program": "our DFT code", "energy_above_hull_meV_per_atom": 74, "magnetic_order": "none"}, "notes_on_the_results": {"notes": ["Aligned by the mean electrostatic potential, HSE06's valence-band top lies 0.70 eV below r²SCAN's, and its conduction-band bottom 0.61 eV above r²SCAN's, whose gap is 3.90 eV with the supercell's settings. Unless it is said below, a deep level stays put while those edges move, so its depth changes by that edge's shift.", "The level (+1/0) isn't settled, since if the localised hole comes out too deep, it comes out too near the valence band. The crossing (+1/−1) doesn't depend on that, and lies 0.91 eV above the valence-band top. At the level (0/−1) the hole is localised on a single O (one with 1 Li, 2 Sc and 1 Ti neighbours). Its energy is taken from the orbital that it empties, in the distorted cell with that orbital filled, since r²SCAN would spread it out, and moves with the valence-band top from r²SCAN to HSE06.", "At a charge of −1, it has 3 O at 1.99 Å, where Ca had 6 O at 2.24 to 2.49 Å (of which 3 O are now 2.92 Å away), and lies 0.5 Å off the site. At a charge of +1, it has 4 O at 1.93 to 2.50 Å, where Ca had 6 O at 2.24 to 2.49 Å (of which 2 O are now 2.89 to 2.93 Å away), and lies 0.4 Å off the site, and one O atom has moved 0.8 Å off its site, and two O have formed a bond of 1.50 Å. At a charge of 0 the defect has the localised hole. 69% of its orbital is on one O, with 12% on another O nearby. The first O's bond to Li, of 1.99 Å, shortens by 0.03 Å, its 2 bonds to Sc, of 2.01 to 2.07 Å, lengthen by between 0.09 and 0.17 Å, and its bond to Ti, of 2.13 Å, lengthens by 0.32 Å. The O moves 0.22 Å relative to those neighbours.", "These energies put the crystal 74 meV per atom above its competing phases of other formulas, so it is taken as level with them, which narrows the chemical potentials' range or fixes them.", "At a charge of 0 the defect can capture an electron from the conduction-band bottom, which frees 4.19 eV. The atoms then move, by 2.0 amu^½ Å in mass-weighted distance, and give 1.30 eV to phonons, so the emission peaks at 2.89 eV. Of that relaxation, 0.39 eV is the correction for the cell's size, mostly for the ions' polarisation beyond it. The motion and its forces are only those within the cell. By the forces that set off that motion, the phonons' mean energy is 57 meV, and so the Huang–Rhys factor is 23. That makes the band 0.64 eV wide at half its height in the cold, and 0.72 eV at 300 K. The two states' parabolas cross 1.6 eV up, which is the classical barrier to capture without light. Any error in HSE06's gap passes into these energies. Stiff modes rule the phonons' mean energy, so the Huang–Rhys factor is a lower bound. The electron is taken from its band's edge, though by this method it first traps itself in this crystal, by 0.83 eV, which would lower the zero-phonon line by as much. In our tests in GaN, this method's emission peaks were 0.15 to 0.9 eV too low.", "By this method a hole also traps itself in the perfect crystal, by 0.67 eV, so no more than the rest of its depth binds it to the defect.", "These numbers aren't settled, and are only for information. Counted from the valence-band top, the runs put the level (+1/0) at 0.80 eV.", "O₂ is taken as no richer than at 1000 K and 1 bar, and all else is at 0 K. With the Fermi level less than 2.97 eV below the conduction-band bottom its energy is below zero, so it would form until it had pushed the Fermi level back. No growth is in equilibrium with so unstable a crystal. Its own atoms' chemical potentials are on average 0.07 eV higher than those that are used, and one element's may be many times that, which would shift the formation energies, but not the levels.", "The charge 0 is stable by only 0.11 eV, which is within this method's error, so it may not be stable at all. This Li has no valence electron left to give once the defect's charge is −1, so at +1 the further holes are on the host's atoms. Only the nearest neighbours are listed, so longer bonds may be left out. In such a compound of Ti, HSE06's gap may be too wide as well as too narrow, and the levels' depths err with it. The edges' error also passes into the formation energies of charged states, and of those with a shallow or localised carrier."]}, "run_times": {"this_property": ["Our DFT code, r²SCAN single point (10 atoms, 98 k-points): 8 s on 4 vCPUs (Intel Xeon).", "Our DFT code, HSE06 single point with band energies (10 atoms, 50 k-points, bands at 3 k-points): 33 s on 16 vCPUs (AMD EPYC).", "Our DFT code, r²SCAN single point with band energies (10 atoms, 196 k-points, bands at 4 k-points): 16 s on 4 vCPUs (AMD EPYC).", "Our DFT code, r²SCAN DFPT Γ-point phonons, permittivity and Born charges with their ground state (10 atoms, 98 k-points, further k-points of its own for the field's response): 20 s on 16 vCPUs (AMD EPYC).", "pydefect, finite-size charge corrections, 14 runs: 2 to 3 s each on 4 vCPUs (AMD EPYC), summing to 33 s.", "Its runs, timed or not, include those on the perfect crystal, and any on an element, but not those behind its hull of competing phases."]}}